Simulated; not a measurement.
{"formula": "Sc3Cu2Zn4", "space_group": "C2/m", "property": "plasma frequency and Fermi velocity", "method": {"name": "r²SCAN", "program": "The DFT code and BoltzTraP2 26.3.1", "known_error": "In our tests on 28 metals, its plasma frequencies missed the measured ones by 13% in the median and were mostly too high, most of all in the magnets Fe and FeSn, at 1.7 and 2.6 times the measured."}, "notes": ["BoltzTraP2 interpolated the bands from 1079 irreducible k-points. The sums over the Fermi surface are at 300 K, without spin–orbit coupling. The plasma frequency is Drude's, unscreened. All electrons are taken to have one mean free path λ, which isn't calculated. Correlations that make electrons heavier are left out."], "values": {"plasma_frequency_eV": 4.18, "rms_fermi_velocity_1e5_m_per_s": 4.71, "resistivity_times_mean_free_path_1e-16_ohm_m2": 14.1, "lowest_plasma_frequency_eV": 3.27, "highest_plasma_frequency_eV": 4.98, "resistivity_times_mean_free_path_along_best_axis_1e-16_ohm_m2": 10.3, "resistivity_times_mean_free_path_along_worst_axis_1e-16_ohm_m2": 22.2}, "structure": {"cell": {"a": 9.754, "b": 4.282, "c": 7.975, "beta": 117.27}, "sites": [["Sc", "2a", 0, 0, 0], ["Sc", "4i", 0.3232, 0, 0.3509], ["Cu", "4i", 0.411, 0, 0.7417], ["Zn", "4i", 0.0352, 0, 0.3701], ["Zn", "4i", 0.2831, 0, 0.9475]], "relaxed_in": "r²SCAN", "starting_structure": "a calculated one from the Alexandria database"}, "ground_state": {"method": "r²SCAN", "program": "dft", "energy_above_hull_meV_per_atom": 17, "magnetic_order": "none"}, "notes_on_the_results": {"notes": ["The plasma frequency is 4.98 eV at 12° from the normal to the bc plane, 4.11 along b and 3.27 at 12° from c, with a root mean square of 4.18. On their own k-mesh, these sums have 0.50 states per eV and atom at the Fermi level.", "The resistivity times λ is 10.3 × 10⁻¹⁶ Ω m² at 11° from the normal to the bc plane, 14.3 along b and 22.2 at 11° from c, with a harmonic mean of 14.1."]}, "run_times": {"this_property": ["r²SCAN single point with band energies, 5 runs (9 atoms, 288 k-points): from 13 s (bands at 148 k-points) to 22 s (bands at 1,079 k-points) on 16 vCPUs (AMD EPYC), summing to 83 s.", "BoltzTraP2, band interpolation and Boltzmann transport, 3 runs (9 atoms): from 5 s (7 bands, 148 irreducible k-points) to 11 s (8 bands, 1,079 irreducible k-points) on 4 vCPUs (Intel Xeon), summing to 24 s.", "Together these used 24 vCPU-minutes."]}}